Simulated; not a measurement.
{"material": "amorphous B₅₆Ca₃₈Al₆ oxide", "family": "silicate glasses and oxynitrides", "design": {"base": "B", "second": "Al", "second_percent": 6, "third": "Ca", "third_percent": 38, "fourth": null, "fourth_percent": 0, "nitrogen": 0}, "nominal_atomic_percent": {"Al": 2.6, "B": 24.24, "Ca": 16.45, "O": 56.71}, "method": "The learned potential PET-MAD-S 1.6 cooled 6 melts of about 98 atoms (starting temperature 2600 to 3300 K) at 71 to 90 K/ps, with its pressure corrected to DFT's, to 45% of their starting temperature, and then to 300 K in a few ps. r²SCAN+rVV10 then relaxed each glass's atoms and volume at 0 K. Springs kept the hot anions from pairing. So fast a quench leaves more disorder than a real glass has, and the composition may really crystallise or unmix. VASP then calculated the cells in r²SCAN+rVV10 at one k-point, without spin. A cell counts as relaxed if no force is over 0.15 eV/Å. A learned potential proposes how the ions follow a strain or a field, and directions in which it slides are pinned. That can leave one cell's modulus a fifth too high. The moduli are Voigt's averages, an upper bound. Neighbours are counted within 1.32 times the cation's usual distance to its three nearest anions, and their means are over the cations. The mean bond length averages each kind of bond's median. The formation energy is from the elements' crystals and molecules, whose runs had their own cutoff and k-meshes, with no correction. The electrons' responses are plain r²SCAN's. The spectrum is of independent electrons on a finer mesh, with the empty bands raised by HSE06's shift. Tauc's line is fitted where α is 30,000 to 200,000 per cm, and no gap is given where it ends well below the cells' lowest transitions. The index is at 633 nm, from ε∞ in a finite field, with that spectrum's dispersion.", "check_against_measurements": {"summary": "Against measurements on dense films and bulk glasses of oxides and oxynitrides, this method's mean error, and its root-mean-square error in a change, were: density 1% low and 5% (45 cases); Young's modulus 18% low and 21% (29 cases); index 1% high and 3% (34 cases); dielectric constant κ 3% low and 37% (76 cases); Tauc gap 13% low and 23% (31 cases, and 1 with no value). Over amorphous materials of all sorts, they were 1% high and 2% for 50 bond lengths, and 1% high and 13% for 53 coordination numbers. No formation energy or thermal conductivity was compared.", "properties": {"density": {"bar": "met", "least_change_taken_as_resolved": "12%"}, "Young's modulus": {"bar": "missed, with an error in a change of 21% (23% among films), against a bar of 11% and 64% for predicting no change", "least_change_taken_as_resolved": "26%"}, "refractive index": {"bar": "missed, with an error in a change of 4.1% among films, against a bar of 3.5% and 19% for predicting no change", "least_change_taken_as_resolved": "7%"}, "dielectric constant κ": {"bar": "missed, with an error in a change of 37% (45% among films), against a bar of 15% and 90% for predicting no change", "least_change_taken_as_resolved": "57%"}, "Tauc gap": {"bar": "missed, with an error in a change of 23%, against a bar of 9% and 39% for predicting no change", "least_change_taken_as_resolved": "26%"}, "mean bond length": {"bar": "missed, with an error in a change of 2.7% among films, against a bar of 2% and 22% for predicting no change", "least_change_taken_as_resolved": "4%"}, "mean coordination number": {"bar": "missed, with an error in a change of 13% (15% among films), against a bar of 10% and 69% for predicting no change", "least_change_taken_as_resolved": "17%"}}}, "density_g_per_cm3": {"mean": 2.72, "standard_error": 0.027, "cells": 6}, "youngs_modulus_gpa": {"mean": 70.067, "standard_error": 4.197, "cells": 5}, "refractive_index": {"mean": 1.648, "standard_error": 0.006, "cells": 4}, "static_dielectric_constant": {"mean": 8.877, "standard_error": 0.268, "cells": 4}, "tauc_gap_ev": {"mean": 6.644, "standard_error": 0.16, "cells": 4}, "mean_coordination": {"mean": 4.655, "standard_error": 0.036, "cells": 6}, "mean_bond_length_angstrom": {"mean": 1.982, "standard_error": 0.007, "cells": 6}, "formation_energy_ev_per_atom": {"mean": -2.948, "standard_error": 0.006, "cells": 6}, "reuss_lower_bound_on_youngs_modulus_gpa": 55.728, "neighbours": {"Al": {"O": {"number": 4.533, "median_distance_angstrom": 1.79}}, "B": {"O": {"number": 3.175, "median_distance_angstrom": 1.391}}, "Ca": {"O": {"number": 6.856, "median_distance_angstrom": 2.404}}, "O": {"Al": {"number": 0.204, "median_distance_angstrom": 1.79}, "B": {"number": 1.359, "median_distance_angstrom": 1.391}, "Ca": {"number": 1.991, "median_distance_angstrom": 2.404}}}, "spectrum": {"note": "Near and below the gap it includes the defect states that so fast a quench leaves.", "photon_energy_ev": [5.6, 6.1, 6.6, 7.1, 7.6, 8.1, 8.6, 9.1, 9.6], "epsilon_2": [0.0, 0.003, 0.032, 0.138, 0.319, 0.705, 1.306, 2.092, 2.693]}, "notes_on_the_results": {"remarks": ["Cell 4 gave no elastic constants. They came out unstable, which this method's noise can cause.", "HSE06's highest filled and lowest empty levels at Γ, which may be a defect's, lie 6.17, 5.91, 5.86, 6.26 eV apart in the cells. It puts the six levels on each side of the gap 1.23 eV further apart, on average, than r²SCAN does.", "Tauc's line is fitted to the cells' mean r²SCAN spectrum of independent electrons, raised by that much, where α is 30,000 to 200,000 cm⁻¹. α first reaches 10,000 cm⁻¹ at 6.80 eV and 100,000 cm⁻¹ at 7.90 eV.", "The cells' own indices are 1.645, 1.635, 1.665, 1.645, and those cells' mean density is 2.708 g/cm³."]}, "run_times": ["melt and quench on the learned potential PET-MAD-S 1.6 (with VASP's single points, to correct its pressure), 6 runs (97 to 104 atoms): 2,837 to 10,269 s each on 4 vCPUs (AMD EPYC, Intel Xeon).", "r²SCAN+rVV10 relaxation in VASP, 6 runs (97 to 104 atoms): 377 to 846 s each on 16 vCPUs (AMD EPYC, Intel Xeon).", "r²SCAN response to a field in VASP, 4 runs (97 to 104 atoms): 661 to 1,809 s each on 16 vCPUs (AMD EPYC, Intel Xeon).", "r²SCAN+rVV10 force constants in VASP, 4 runs (97 to 104 atoms): 599 to 1,146 s each on 16 vCPUs (AMD EPYC).", "r²SCAN+rVV10 elastic constants in VASP, 5 runs (97 to 104 atoms): 866 to 1,236 s each on 16 vCPUs (AMD EPYC, Intel Xeon).", "HSE06 levels in VASP, 4 runs (97 to 104 atoms): 121 to 234 s each on 16 vCPUs (AMD EPYC, Intel Xeon).", "r²SCAN optical spectrum in VASP, 4 runs (97 to 104 atoms): 388 to 725 s each on 16 vCPUs (AMD EPYC, Intel Xeon).", "r²SCAN+rVV10 elastic constants in VASP, with no result: 778 s on 16 vCPUs (AMD EPYC)."]}